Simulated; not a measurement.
{"formula": "La2CoCu3Ge4", "space_group": "P-4m2", "property": "relaxed structure and formation energy", "method": {"name": "r²SCAN", "program": "dft", "known_error": "On magnetic metals in our tests, it missed measured formation enthalpies by 0.08 eV per atom and volumes by 2% on average. Its competing phases and elements may have used any of our builds. Put on one zero, their energies agreed within 0.13 meV per atom in nine of ten, but about one magnetic run in fifty ended in another state."}, "notes": ["A learned potential took the relaxation's first steps, and DFT finished it. No distortion of lower symmetry was looked for, except any that an order of spins or orbitals brings, so the crystal may be unstable against one.", "The hull is built from a list of measured and predicted phases of these elements, in the same method. Most of those were relaxed by a learned potential and then loosely by DFT, which in a few left the potential's cell as it was.", "In our tests the cohesive energies of 22 transition metals missed by 0.4 eV per atom on average, and a compound carries its elements' errors in proportion.", "The states at the Fermi level are averaged over about 0.1 eV.", "A label such as Cu1 counts that element's sites, in the structure's order.", "The formation energy is relative to double hcp La, ferromagnetic fcc Co (lower in r²SCAN than its usual form), fcc Cu and diamond Ge.", "Our list of phases has no other structure of this formula, so none was compared.", "r²SCAN puts the magnetic metals Cr, Fe and Co too low in energy beside many of their compounds, so one that has been made can seem unstable, most of all where that element is among its competing phases. In our tests, the formation energies of CoSb, Co₂P, Zr₂Co, HfCo₂, FeGe, FeSi and Cr₃Si lay about 0.1 to 0.2 eV per atom above measured ones, but those of Pt's alloys with Cr or Fe (CrPt₃, FePt, FePt₃ and Fe₃Pt) lay about as far below.", "r²SCAN can give a metal moments that are too large, or that the real one lacks, and can choose the wrong order."], "values": {"formation_energy_eV_per_atom": -0.542, "energy_above_hull_meV_per_atom": 42, "cohesive_energy_eV_per_atom": 4.52, "band_gap_eV": 0.0, "states_at_fermi_level_per_eV_per_atom": 0.39, "unenhanced_sommerfeld_coefficient_mJ_per_K2_per_mol_of_atoms": 0.93, "density_g_per_cm3": 7.54, "volume_Å3_per_atom": 18.01, "magnetic_order": "antiferromagnetic", "kind_of_order_is_decided_in_this_method": true, "net_moment_μB_per_formula_unit": 0.0, "dimensions_of_bonding": 3, "is_polar": false, "nearest_neighbours_Å": {"Cu–Ge": 2.46, "Co–Ge": 2.47, "La–Ge": 3.23}, "neighbours": {"La": "8 Ge (4 at 3.23 and 4 at 3.31 Å), 6 Cu (4 at 3.25 and 2 at 3.26 Å) and 2 Co at 3.26 Å [1 more Ge at 3.76 Å]", "Co": "4 Ge at 2.47 Å, 4 Cu at 2.99 Å and 4 La at 3.26 Å", "Cu1": "4 Ge at 2.47 Å, 4 Co at 2.99 Å and 4 La at 3.26 Å", "Cu2": "5 Ge (1 at 2.46 and 4 at 2.48 Å) and 4 La at 3.25 Å", "Ge1 and Ge2": "4 Cu at 2.48 Å, 4 Ge at 2.99 Å and 4 La at 3.31 Å", "Ge3": "3 Cu (1 at 2.46 and 2 at 2.47 Å), 2 Co at 2.47 Å and 4 La at 3.23 Å [1 more La at 3.76 Å]"}, "shortest_distances_of_other_pairs_Å": {"Cu–Cu": 3.94}, "lowest_mixture_of_other_formulas": [{"formula": "LaCu2Ge2", "space_group": "I4/mmm", "share_of_atoms": 0.75, "formation_energy_eV_per_atom": -0.601, "structure_is_from": "the Materials Project"}, {"formula": "LaCo2Ge2", "space_group": "I4/mmm", "share_of_atoms": 0.25, "formation_energy_eV_per_atom": -0.537, "structure_is_from": "the Materials Project"}], "energy_above_that_mixture_meV_per_atom": 42}, "structure": {"cell": {"a": 4.232, "c": 10.054}, "sites": [["La", "2g", 0, 0.5, 0.2468], ["Co", "1a", 0, 0, 0], ["Cu", "1b", 0.5, 0.5, 0], ["Cu", "2g", 0, 0.5, 0.6278], ["Ge", "1c", 0.5, 0.5, 0.5], ["Ge", "1d", 0, 0, 0.5], ["Ge", "2g", 0, 0.5, 0.8729]], "relaxed_in": "r²SCAN", "before_relaxation": {"source": "a calculated one from the Alexandria database", "space_group": "P-4m2", "cell": {"a": 4.266, "c": 9.99}, "sites": [["La", "2g", 0, 0.5, 0.2434], ["Co", "1a", 0, 0, 0], ["Cu", "1b", 0.5, 0.5, 0], ["Cu", "2g", 0, 0.5, 0.6309], ["Ge", "1c", 0.5, 0.5, 0.5], ["Ge", "1d", 0, 0, 0.5], ["Ge", "2g", 0, 0.5, 0.8788]]}}, "run_times": {"relaxation_and_ground_state": ["The learned potential PET-OMat, first guess at the structure, which DFT may not use (10 atoms): 7 s on 4 vCPUs (Intel Xeon).", "r²SCAN single point, 7 runs (10 atoms): from 17 s (196 k-points, light settings) to 73 s (486 k-points, spin-polarised) on 4 vCPUs (AMD EPYC), summing to 3.9 min.", "r²SCAN single point, 8 runs (spin-polarised): from 18 s (20 atoms, 100 k-points, light settings) to 2.5 min (40 atoms, 144 k-points) on 16 vCPUs (AMD EPYC), summing to 6.3 min.", "r²SCAN relaxation, 6 runs (spin-polarised): from 26 s (10 atoms, 256 k-points, 5 steps) to 4.0 min (40 atoms, 144 k-points, 4 steps) on 16 vCPUs (AMD EPYC), summing to 9.3 min.", "r²SCAN relaxation, 2 runs (40 atoms, spin-polarised, 4 steps): 41 min (81 k-points) and 85 min (144 k-points) on 32 vCPUs (AMD EPYC).", "r²SCAN single point, 2 runs (40 atoms, 144 k-points, spin-polarised): 12 to 16 min each on 32 vCPUs.", "r²SCAN single point with band energies (20 atoms, 288 k-points, bands at 72 k-points, spin-polarised): 2.0 min on 16 vCPUs (AMD EPYC).", "Together these used 87 vCPU-hours."]}}